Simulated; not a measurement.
{"formula": "ScNbO4", "space_group": "P2/c", "property": "pair of antisites", "of": {"defect": "Nb and Sc on each other's sites", "charge": 0}, "method": {"name": "r²SCAN supercell, relaxed in a fixed cell", "program": "dft", "known_error": "It wasn't checked against measurement; in seven tests a larger cell changed it by up to 0.34 eV, and may change it by more where the two atoms aren't neighbours or leave their sites."}, "notes": ["Two nearby atoms of unlike elements, from among Nb and Sc, were exchanged in a supercell of 96 atoms that repeats every 11.2 Å, and all atoms were relaxed in the fixed cell.", "Only the neutral defect was calculated, though in a crystal with a gap a charged one may cost less.", "The remaining notes are on the crystal's structure and ground state.", "In a wide-gap oxide of Ti, V, Nb, Ta, Mo or W, the gap in r²SCAN is typically 0 to 15% below the measured edge of absorption, by our tests."], "structure": {"cell": {"a": 4.822, "b": 5.688, "c": 5.092, "beta": 91.07}, "sites": [["Sc", "2e", 0, 0.1824, 0.25], ["Nb", "2f", 0.5, 0.6839, 0.25], ["O", "4g", 0.2361, 0.1144, 0.5927], ["O", "4g", 0.2815, 0.3938, 0.0622]], "relaxed_in": "r²SCAN", "starting_structure": "a calculated one from the Materials Project"}, "values": {"energy_to_exchange_two_nearby_atoms_eV": 0.87}, "ground_state": {"method": "r²SCAN", "program": "dft", "energy_above_hull_meV_per_atom": 0, "magnetic_order": "none"}, "notes_on_the_results": {"notes": ["The cheapest pair is Nb–Sc (3.56 Å), whose exchange takes 0.87 eV.", "The mean distance to the atoms that were nearest to each site goes from 1.93 to 2.07 Å with Sc on Nb's site and from 2.12 to 2.02 Å with Nb on Sc's site.", "The crystal's gap in r²SCAN is 3.99 eV, and the swap leaves no level deep in it, and no free electrons or holes. Its empty levels lie down to about 0.1 eV under the conduction band.", "A learned potential (PET-OMat) gave DFT its first guesses, and found no other low minimum by pushing the atoms around this pair, leaving aside any in which it goes back. Also relaxed: Nb–Sc (3.62 Å), 0.22 eV higher; Nb–Sc (3.72 Å), 0.22 eV higher; Nb–Sc (3.73 Å), 0.40 eV higher."]}, "run_times": {"this_property": ["The learned potential PET-OMat, relaxations of a supercell with an antisite pair (96 atoms, 4 defect positions): 53 s on 16 vCPUs (Intel Xeon).", "r²SCAN relaxation in a fixed cell, 5 runs (96 atoms, 9 k-points): from 3.6 min (4 steps) to 5.8 min (6 steps) on 16 vCPUs, summing to 23 min.", "r²SCAN single point, 9 runs (96 atoms): from 67 s (16 k-points) to 5.5 min (9 k-points, spin-polarised) on 16 vCPUs, summing to 30 min.", "r²SCAN single point, 2 runs (12 atoms): 5 s (72 k-points) and 8 s (128 k-points) on 4 vCPUs (AMD EPYC).", "Together these used 14 vCPU-hours.", "Its runs, timed or not, include those on the perfect crystal."]}}